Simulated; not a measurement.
{"formula": "WNi2Ir", "space_group": "I-4m2", "property": "relaxed structure and formation energy", "method": {"name": "r²SCAN", "program": "dft", "known_error": "On alloys and other crystals with few anions or none in our tests, it missed measured formation enthalpies by 0.05 eV per atom and volumes by 1.5% on average. Its competing phases and elements may have used any of our builds. Put on one zero, their energies agreed within 0.13 meV per atom in nine of ten, but about one magnetic run in fifty ended in another state."}, "notes": ["A learned potential took the relaxation's first steps, and DFT finished it. No distortion of lower symmetry was looked for, except any that an order of spins or orbitals brings, so the crystal may be unstable against one.", "The values with spin–orbit coupling rest on a further run, with no atom moved. All the others leave it out.", "The hull is built from a list of measured and predicted phases of these elements, in the same method. Most of those were relaxed by a learned potential and then loosely by DFT, which in a few left the potential's cell as it was.", "In our tests the cohesive energies of 22 transition metals missed by 0.4 eV per atom on average, and a compound carries its elements' errors in proportion.", "The states at the Fermi level are averaged over about 0.1 eV.", "A label such as Ni1 counts that element's sites, in the structure's order.", "The formation energy is relative to bcc W, ferromagnetic fcc Ni and fcc Ir."], "structure": {"cell": {"a": 3.683, "c": 7.48}, "sites": [["W", "2a", 0, 0, 0], ["Ni", "2b", 0, 0, 0.5], ["Ni", "2c", 0, 0.5, 0.25], ["Ir", "2d", 0, 0.5, 0.75]], "relaxed_in": "r²SCAN", "before_relaxation": {"source": "a calculated one from the Alexandria database", "space_group": "I-4m2", "cell": {"a": 3.721, "c": 7.541}, "sites": [["W", "2a", 0, 0, 0], ["Ni", "2b", 0, 0, 0.5], ["Ni", "2c", 0, 0.5, 0.25], ["Ir", "2d", 0, 0.5, 0.75]]}}, "values": {"formation_energy_eV_per_atom": -0.184, "energy_above_hull_meV_per_atom": 29, "cohesive_energy_eV_per_atom": 6.28, "band_gap_eV": 0.0, "states_at_fermi_level_per_eV_per_atom": 0.61, "unenhanced_sommerfeld_coefficient_mJ_per_K2_per_mol_of_atoms": 1.43, "density_g_per_cm3": 16.15, "volume_Å3_per_atom": 12.68, "magnetic_order": "none", "formation_energy_with_spin_orbit_eV_per_atom": -0.186, "band_gap_with_spin_orbit_eV": 0.0, "states_at_fermi_level_with_spin_orbit_per_eV_per_atom": 0.59, "dimensions_of_bonding": 3, "is_polar": false, "nearest_neighbours_Å": {"Ni–Ir": 2.6, "W–Ni": 2.6}, "neighbours": {"W": "8 Ni (4 at 2.60 and 4 at 2.62 Å) and 4 Ir at 2.62 Å [cuboctahedron]", "Ni1": "4 W at 2.60 Å, 4 Ni at 2.62 Å and 4 Ir at 2.62 Å [cuboctahedron]", "Ni2": "4 Ir at 2.60 Å, 4 W at 2.62 Å and 4 Ni at 2.62 Å [cuboctahedron]", "Ir": "8 Ni (4 at 2.60 and 4 at 2.62 Å) and 4 W at 2.62 Å [cuboctahedron]"}, "shortest_distances_of_other_pairs_Å": {"W–W": 3.68, "Ir–Ir": 3.68}, "lowest_mixture_of_other_formulas": [{"formula": "W4Ni9Ir3", "space_group": "Pm", "share_of_atoms": 0.5, "formation_energy_eV_per_atom": -0.172, "structure_is_from": "our own calculations"}, {"formula": "W4Ni7Ir5", "space_group": "Pm", "share_of_atoms": 0.5, "formation_energy_eV_per_atom": -0.226, "structure_is_from": "our own calculations"}], "energy_above_that_mixture_meV_per_atom": 15}, "notes_on_the_results": {"notes": ["The crystal lies 29 meV per atom above another structure of this formula, one from our own calculations in space group Pmn2_1. That structure has a formation energy of −0.214 eV per atom and 12.6 Å³ per atom, and is listed with 8 atoms in its primitive cell. On its own mesh of k-points, that structure's gap is zero in r²SCAN.", "No lower state came from starting with parallel or opposed spins."]}, "run_times": {"relaxation_and_ground_state": ["The learned potential PET-OMat, first guess at the structure, which DFT may not use (4 atoms): 8 s on 4 vCPUs (AMD EPYC).", "r²SCAN single point, 10 runs: from 5 s (4 atoms, 600 k-points, light settings) to 24 s (8 atoms, 300 k-points, spin-polarised, light settings) on 4 vCPUs (AMD EPYC), summing to 2.3 min.", "r²SCAN relaxation (4 atoms, 800 k-points, 5 steps): 9 s on 4 vCPUs (AMD EPYC).", "r²SCAN relaxation (4 atoms, 3,888 k-points, 5 steps): 10 s on 16 vCPUs (AMD EPYC).", "r²SCAN single point with band energies (4 atoms, 864 k-points, bands at 336 k-points): 14 s on 4 vCPUs (AMD EPYC).", "r²SCAN single point with density of states (4 atoms, 3,456 k-points): 19 s on 4 vCPUs (AMD EPYC).", "r²SCAN+SOC single point with density of states (4 atoms, 3,456 k-points): 21 s on 16 vCPUs (AMD EPYC).", "Together these used 21 vCPU-minutes."]}}